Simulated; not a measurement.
{"formula": "CaMg3", "space_group": "P6_3/mmc", "property": "optical response and colour of a metal", "method": {"name": "r²SCAN", "program": "dft", "known_error": "In our tests on 21 metals, its reflectance near 633 nm missed the measured one by 4 percentage points in the median, but by 19 to 28 in copper, TiN and AuAl₂, and in an earlier test by 38 in VN."}, "notes": ["The spectrum is that of independent particles, without local fields or spin–orbit coupling. The free electrons' damping isn't calculated, but taken as 0.1 eV. The transitions between bands are smeared by 0.1 eV, and their lifetimes, which would smooth peaks and dips, are left out.", "A reflectance is a flat surface's at normal incidence, and the colour is that of its mirror reflection in daylight. They and ε are means over polarisations. The film is free-standing and has that mean ε, and the sunlight is AM1.5G. The sphere is far smaller than the wavelength, and a value for a range is a mean over photon energy.", "The lowest plasmon is taken as the first energy at which ε₁ rises through zero with an ε₂ under 2, or under 5 if that zero is sharp. The strongest peak of energy loss can lie far higher. Over 8 eV ε₁ often grazes zero, so the plasmon can be many eV wide, and another zero could have counted. Its energy hasn't been tested against measurement."], "caution": "The crystal's structure or ground state is in some doubt; see the notes after the results.", "structure": {"cell": {"a": 6.853, "c": 5.283}, "sites": [["Ca", "2c", "1/3", "2/3", 0.25], ["Mg", "6h", 0.8422, 0.6844, 0.25]], "relaxed_in": "r²SCAN", "starting_structure": "a calculated one from the Materials Project"}, "values": {"unscreened_plasma_energy_of_free_electrons_eV": 5.04, "least_unscreened_plasma_energy_over_polarisations_eV": 4.58, "polarisation_of_plasmon_and_onset": "across c", "lowest_plasmon_eV": 10.26, "interband_onset_eV": null, "reflectance_percent": {"450 nm": 76, "550 nm": 82, "633 nm": 82, "650 nm": 82}, "permittivity_at_633_nm": {"ε1": -17, "ε2": 7.9}, "interband_ε2": {"0.5 eV": 143, "0.75 eV": 54, "1 eV": 25, "1.25 eV": 23, "1.5 eV": 13, "2 eV": 7.5, "3 eV": 3.3, "5 eV": 2.2}, "plasmonic_quality_−ε1/ε2_at_633_nm": 2.1, "colour_CIELAB": {"L*": 92, "a*": -2, "b*": 4, "C*": 4}, "sunlight_absorbed_by_an_opaque_piece_percent": 17, "daylight_through_a_10_nm_film_percent": 40, "width_of_hyperbolic_range_eV": 0.0, "absorption_of_a_small_sphere_in_water_um2_per_um3": {"400 to 700 nm": 23, "700 to 1350 nm": 2.3}, "mean_interband_ε2_from_800_to_2500_nm": 42}, "ground_state": {"method": "r²SCAN", "program": "dft", "energy_above_hull_meV_per_atom": 53, "magnetic_order": "none"}, "notes_on_the_results": {"notes": ["The free electrons' plasma energy is 5.04 eV (5.3 across c and 4.6 along c). The plasmon is given for light polarised across c, where the crystal conducts best. With the transitions between bands, the lowest plasmon lies at 10.26 eV, where that polarisation's ε₁ rises through zero and ε₂, with the free electrons' part, is 0.12.", "For light polarised across c, the ε₂ of the transitions between bands is already over 1 at 0.3 eV, the lowest energy that is looked at, so no onset is given. A clear window, in which it stays under 1 just above the plasmon, is looked for only where the plasmon lies under 5 eV.", "At 633 nm, depending on the polarisation, it reflects 79% across c and 87% along c, a contrast of 7 points by the unrounded values.", "The absorption of a small sphere of it in water has no strong, clear peak between 0.5 and 5 eV, but rises to 211 μm² per μm³ by 5 eV. The sphere's plasmon needs ε₁ near −3.5 and a small ε₂.", "The remaining notes are on the crystal's structure and ground state.", "Another structure of this formula, one from the Materials Project in space group Fm-3m, lies 9 meV per atom below the crystal."]}, "run_times": {"this_property": ["r²SCAN single point with independent-particle optics (8 atoms, 392 k-points, 114 bands, k·p interpolation between the k-points): 90 s on 4 vCPUs (Intel Xeon)."]}}